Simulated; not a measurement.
{"series": "on bare Re(0001): MCl₅ dissociates at its bond to Cl", "what_changes": "the central atom M", "about": "These values are gathered from the members' own records, and the series may have further members that aren't given here. A pair of members is compared in the methods that have both. The methods disagree on it if two put it in opposite orders, each by more than any stated margin, and it's otherwise too close to tell if one is within that margin. Signs are counted likewise. A percentage is null where the mean size is within the margin. Agreement between methods doesn't show that they're right.", "quantities": [{"quantity": "the adsorption energy, in eV", "methods_and_checks": ["Plane-wave PAW DFT on slabs in the DFT code, with no zero-point terms. A learned potential proposed the structures, r²SCAN+rVV10 converged them, and any other method is a single point on those. This sort of step missed our check against measurements. Against 10 barriers from the gas to the dissociation of H₂, CH₄ and NH₃ on elemental metals, derived from experiments, r²SCAN+rVV10 was off by 0.34 eV on average (55% of their mean size), and too low in 9. Of 24 differences over 0.3 eV between those cases, r²SCAN+rVV10 had the right sign in 24, and was off by 0.26 eV (35%) on average. Most of the references are for a rigid face, where ours relaxes. That of H₂ on Ru is on the way in from the gas, where ours is a later saddle. No precursor was checked. RPBE has no dispersion term, so can put a state that dispersion binds, as it does a large adsorbed molecule, far too high. The methods' agreement is therefore also counted without it."], "members": [{"member": "Mo", "r²SCAN+rVV10": -5.58, "rev-vdW-DF2": -4.91, "RPBE": -2.83}, {"member": "W", "note": "Its own record lists a doubt.", "r²SCAN+rVV10": -5.03, "rev-vdW-DF2": -4.46, "RPBE": -2.36}], "agreement": {"margin": 0.03, "all methods but RPBE": {"on_each_member's_sign": {"agree": 2, "disagree": 0}, "on_each_pair's_order": {"agree": 1, "disagree": 0}}, "all methods": {"on_each_member's_sign": {"agree": 2, "disagree": 0}, "on_each_pair's_order": {"agree": 1, "disagree": 0}}, "rev-vdW-DF2 against r²SCAN+rVV10": {"on_each_member's_sign": {"agree": 2, "disagree": 0}, "on_each_pair's_order": {"agree": 1, "disagree": 0}, "mean_difference": 0.62, "mean_absolute_difference_as_percent_of_the_mean_size": 11.7, "mean_absolute_difference_in_changes_between_members_as_percent_of_their_mean_size": 18.2}, "RPBE against r²SCAN+rVV10": {"on_each_member's_sign": {"agree": 2, "disagree": 0}, "on_each_pair's_order": {"agree": 1, "disagree": 0}, "mean_difference": 2.71, "mean_absolute_difference_as_percent_of_the_mean_size": 51.1, "mean_absolute_difference_in_changes_between_members_as_percent_of_their_mean_size": 14.5}}}, {"quantity": "the reaction energy, in eV", "methods_and_checks": ["Plane-wave PAW DFT on slabs in the DFT code, with no zero-point terms. A learned potential proposed the structures, r²SCAN+rVV10 converged them, and any other method is a single point on those. This sort of step missed our check against measurements. Against 10 barriers from the gas to the dissociation of H₂, CH₄ and NH₃ on elemental metals, derived from experiments, r²SCAN+rVV10 was off by 0.34 eV on average (55% of their mean size), and too low in 9. Of 24 differences over 0.3 eV between those cases, r²SCAN+rVV10 had the right sign in 24, and was off by 0.26 eV (35%) on average. Most of the references are for a rigid face, where ours relaxes. That of H₂ on Ru is on the way in from the gas, where ours is a later saddle. No precursor was checked. RPBE has no dispersion term, so can put a state that dispersion binds, as it does a large adsorbed molecule, far too high. The methods' agreement is therefore also counted without it."], "members": [{"member": "Mo", "r²SCAN+rVV10": -6.51, "rev-vdW-DF2": -5.7, "RPBE": -3.39}, {"member": "W", "note": "Its own record lists a doubt.", "r²SCAN+rVV10": -5.85, "rev-vdW-DF2": -5.21, "RPBE": -2.86}], "agreement": {"margin": 0.03, "all methods but RPBE": {"on_each_member's_sign": {"agree": 2, "disagree": 0}, "on_each_pair's_order": {"agree": 1, "disagree": 0}}, "all methods": {"on_each_member's_sign": {"agree": 2, "disagree": 0}, "on_each_pair's_order": {"agree": 1, "disagree": 0}}, "rev-vdW-DF2 against r²SCAN+rVV10": {"on_each_member's_sign": {"agree": 2, "disagree": 0}, "on_each_pair's_order": {"agree": 1, "disagree": 0}, "mean_difference": 0.725, "mean_absolute_difference_as_percent_of_the_mean_size": 11.7, "mean_absolute_difference_in_changes_between_members_as_percent_of_their_mean_size": 25.8}, "RPBE against r²SCAN+rVV10": {"on_each_member's_sign": {"agree": 2, "disagree": 0}, "on_each_pair's_order": {"agree": 1, "disagree": 0}, "mean_difference": 3.05, "mean_absolute_difference_as_percent_of_the_mean_size": 49.4, "mean_absolute_difference_in_changes_between_members_as_percent_of_their_mean_size": 19.7}}}]}